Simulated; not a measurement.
{"formula": "ScIrSn", "space_group": "P6_3/mmc", "property": "plasma frequency and Fermi velocity", "method": {"name": "r²SCAN", "program": "The DFT code and BoltzTraP2 26.3.1", "known_error": "In our tests on 28 metals, its plasma frequencies missed the measured ones by 13% in the median and were mostly too high, most of all in the magnets Fe and FeSn, at 1.7 and 2.6 times the measured."}, "notes": ["BoltzTraP2 interpolated the bands from 352 irreducible k-points. The sums over the Fermi surface are at 300 K, without spin–orbit coupling. The plasma frequency is Drude's, unscreened. All electrons are taken to have one mean free path λ, which isn't calculated. Correlations that make electrons heavier are left out."], "values": {"plasma_frequency_eV": 5.3, "rms_fermi_velocity_1e5_m_per_s": 7.26, "resistivity_times_mean_free_path_1e-16_ohm_m2": 13.1, "lowest_plasma_frequency_eV": 4.73, "highest_plasma_frequency_eV": 6.27, "resistivity_times_mean_free_path_along_best_axis_1e-16_ohm_m2": 8.84, "resistivity_times_mean_free_path_along_worst_axis_1e-16_ohm_m2": 17.2}, "structure": {"cell": {"a": 4.596, "c": 6.075}, "sites": [["Sc", "2a", 0, 0, 0], ["Ir", "2c", "1/3", "2/3", 0.25], ["Sn", "2d", "1/3", "2/3", 0.75]], "relaxed_in": "r²SCAN", "starting_structure": "a calculated one from the Alexandria database"}, "ground_state": {"method": "r²SCAN", "program": "dft", "energy_above_hull_meV_per_atom": 61, "magnetic_order": "none"}, "notes_on_the_results": {"notes": ["The plasma frequency is 4.73 eV in the ab plane and 6.27 along c, with a root mean square of 5.30. On their own k-mesh, these sums have 0.38 states per eV and atom at the Fermi level.", "The resistivity times λ is 17.2 × 10⁻¹⁶ Ω m² in the ab plane and 8.84 along c, with a harmonic mean of 13.1.", "The remaining notes are on the crystal's structure and ground state.", "The crystal lies 61 meV per atom above another structure of this formula, one built by analogy with a form of LuIrSn, in space group P-62m."]}, "run_times": {"this_property": ["r²SCAN single point with band energies, 2 runs (6 atoms, 567 k-points): 11 s (bands at 70 k-points) and 14 s (bands at 144 k-points) on 4 vCPUs (Intel Xeon).", "r²SCAN single point with band energies, 3 runs (6 atoms, 567 k-points): from 7 s (bands at 352 k-points) to 18 s (bands at 320 k-points) on 16 vCPUs (Intel Xeon), summing to 37 s.", "BoltzTraP2, band interpolation and Boltzmann transport, 3 runs (6 atoms, 6 bands): from 8 s (70 irreducible k-points) to 13 s (352 irreducible k-points) on 4 vCPUs (AMD EPYC), summing to 30 s.", "Together these used 14 vCPU-minutes."]}}